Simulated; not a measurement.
{"series": "Splitting the dimer of M(NEt2), in the gas", "what_changes": "the central atom, M", "about": "These values are gathered from the members' own records, and the series may have further members that aren't given here. A pair of members is compared in the methods that have both. The methods disagree on it if two put it in opposite orders, each by more than any stated margin, and it's otherwise too close to tell if one is within that margin. Signs are counted likewise. A percentage is null where the mean size is within the margin. Agreement between methods doesn't show that they're right.", "quantities": [{"quantity": "the reaction's enthalpy at 298 K, in kJ/mol", "methods_and_checks": ["Single points, in Gaussian bases, on PBE0-D3(BJ) structures, with shared vibrational and spin–orbit terms. CCSD(T) is in a triple-zeta basis, with MP2's correction to quadruple zeta. A member may never have been made. The check that follows covers only the members that are marked as within it. On 20 measured enthalpies of splitting dimers (halides of Li, Na, K, Al, Ga, In, Sn and Fe, and Al2Me6), ωB97M-V is off by a mean of 5 kJ/mol (3.1%), and passes the marks that were set beforehand."], "members": [{"member": "Li(NEt2)", "note": "The dimer is bridged by 2 NEt2.", "ωB97M-V": 211.7, "PBE0-D3(BJ)": 218.9, "r²SCAN-D4": 204.1, "ωB97M(2)": 210.9, "CCSD(T)": 215.8}, {"member": "Cu(NEt2)", "note": "The dimer is bridged by 2 NEt2. ωB97M-V's reaction energy is 26 kJ/mol below CCSD(T)'s 281 (both electronic), so the main value is unsure.", "ωB97M-V": 246.0, "PBE0-D3(BJ)": 239.6, "r²SCAN-D4": 245.8, "ωB97M(2)": 270.6, "CCSD(T)": 272.3}, {"member": "Ag(NEt2)", "note": "The dimer is bridged by 2 NEt2.", "ωB97M-V": 211.6, "PBE0-D3(BJ)": 193.7, "r²SCAN-D4": 192.7, "ωB97M(2)": 215.8, "CCSD(T)": 208.9}, {"member": "Ga(NEt2)", "note": "The dimer is bridged by 2 NEt2.", "ωB97M-V": 77.9, "PBE0-D3(BJ)": 76.7, "r²SCAN-D4": 78.1, "ωB97M(2)": 79.9, "CCSD(T)": 84.1}, {"member": "In(NEt2)", "note": "The dimer is bridged by 2 NEt2.", "ωB97M-V": 107.8, "PBE0-D3(BJ)": 99.8, "r²SCAN-D4": 102.6, "ωB97M(2)": 107.7, "CCSD(T)": 111.3}], "agreement": {"margin": 4.0, "all methods": {"on_each_member's_sign": {"agree": 5, "disagree": 0}, "on_each_pair's_order": {"agree": 9, "disagree": 1}}, "PBE0-D3(BJ) against ωB97M-V": {"on_each_member's_sign": {"agree": 5, "disagree": 0}, "on_each_pair's_order": {"agree": 9, "disagree": 0, "too_close_to_tell": 1}, "mean_difference": -5.26, "mean_absolute_difference_as_percent_of_the_mean_size": 4.8, "mean_absolute_difference_in_changes_between_members_as_percent_of_their_mean_size": 13.0}, "r²SCAN-D4 against ωB97M-V": {"on_each_member's_sign": {"agree": 5, "disagree": 0}, "on_each_pair's_order": {"agree": 9, "disagree": 0, "too_close_to_tell": 1}, "mean_difference": -6.34, "mean_absolute_difference_as_percent_of_the_mean_size": 3.8, "mean_absolute_difference_in_changes_between_members_as_percent_of_their_mean_size": 10.4}, "ωB97M(2) against ωB97M-V": {"on_each_member's_sign": {"agree": 5, "disagree": 0}, "on_each_pair's_order": {"agree": 9, "disagree": 0, "too_close_to_tell": 1}, "mean_difference": 5.98, "mean_absolute_difference_as_percent_of_the_mean_size": 3.7, "mean_absolute_difference_in_changes_between_members_as_percent_of_their_mean_size": 12.5}, "CCSD(T) against ωB97M-V": {"on_each_member's_sign": {"agree": 5, "disagree": 0}, "on_each_pair's_order": {"agree": 9, "disagree": 0, "too_close_to_tell": 1}, "mean_difference": 7.48, "mean_absolute_difference_as_percent_of_the_mean_size": 5.0, "mean_absolute_difference_in_changes_between_members_as_percent_of_their_mean_size": 13.8}}}]}